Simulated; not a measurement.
{"material": "amorphous Nb₀.₈Ta₀.₂O₂.₅ on GaN", "family": "amorphous insulators on GaN and silicon carbide", "design": {"channel": "GaN", "host": "Nb", "guest": "Ta", "share": 0.2, "nitrogen": 0}, "what": "one periodic stack of amorphous Nb₀.₈Ta₀.₂O₂.₅ and GaN(0001), with two interfaces", "formula": "Ga120Nb24Ta6H18N120O84", "method": "Quenched from the melt with the learned potential PET-MAD, and partly relaxed in r²SCAN with the channel's inner planes held. The barriers use this stack's line-up, HSE06 edges for the channel, and dielectric-dependent PBE0 edges for the vibrating glass. The channel is two mirrored halves, whose backs are capped with hydrogen and face each other across a gap.", "check_against_measurements": {"summary": "Barriers for holes were compared with 18 photoemission values from three groups, mostly of simple oxides on GaN. A change of insulator within one group's values was 0.63 eV off, against 1.03 eV for predicting no change, but among the metal oxides alone it was hardly better than predicting no change. Barriers for electrons failed the same check (1.6 eV off, no better than no change), and oxynitrides, the interface's own dipole and the other properties are unchecked.", "properties": {"barrier for holes": {"bar": "missed, with an error in a change of 0.63 eV, where 0.5 was allowed and predicting no change gives 1.03", "least_change_taken_as_resolved": "0.65 eV"}}, "failed": {"barrier for electrons": "an error in a change of 1.63 eV, against a bar of 0.50 and 1.60 for predicting no change"}}, "known_limit": "Against 12 measured cases on GaN and SiC, ten of this method's conduction edges were within about 0.8 eV, as often high as low. MgO's was about 3 eV too low, and that of an oxide of Al and Ti 1.5 eV too high. So a change in the barrier for electrons between insulators was no better than predicting none.", "caveats": ["By our own rule, a cell is partly crystallised if its cations' strongest Bragg peak is over half a perfect crystal's. Glassy ones have 0.15 to 0.4 of it, and some lie between.", "The hybrid's gaps of these glasses can miss those of real films by about 2 eV either way. Silica's is 9.9 eV against a measured 8.9 (Afanas'ev and Stesmans, 2000), and MgO's barriers on GaN are 2.3 eV for holes and 0.1 for electrons, against a measured 1.2 and 2.8 (Supardan and colleagues, 2019)."], "quench_ps": 13.8, "partly_crystallised": false, "strongest_bragg_peak_of_the_cations": 0.268, "barriers_ev": {"electrons": 0.634, "holes": 1.336}, "r2scan_gap_at_one_k_point_ev": 2.393, "largest_force_left_ev_angstrom": 0.088, "structure_from_learned_potential": {"lattice_angstrom": [[9.567, 5.524, 0.0], [-9.567, 5.524, 0.0], [0.0, 0.0, 49.266]], "sites_fractional": [["Ga", 0.0046, 0.5087, 0.5696], ["Ga", 0.1725, 0.8392, 0.5694], ["Ga", 0.9987, 0.0022, 0.5702], ["Ga", 0.1698, 0.3391, 0.57], ["Ga", 0.3355, 0.6706, 0.569], ["Ga", 0.3347, 0.1686, 0.5688], ["Ga", 0.4978, 0.5024, 0.5697], ["Ga", 0.6681, 0.8371, 0.5689], ["Ga", 0.5029, 0.0018, 0.5694], ["Ga", 0.6689, 0.337, 0.5691], ["Ga", 0.8353, 0.671, 0.5676], ["Ga", 0.8357, 0.1685, 0.5704], ["N", 0.1706, 0.6724, 0.5558], ["N", 0.3374, 0.0038, 0.5557], ["N", 0.1667, 0.1695, 0.5574], ["N", 0.3356, 0.5037, 0.556], ["N", 0.5016, 0.8362, 0.5558], ["N", 0.5012, 0.3372, 0.5567], ["N", 0.6654, 0.6683, 0.5563], ["N", 0.8346, 0.0031, 0.5559], ["N", 0.6699, 0.1708, 0.5574], ["N", 0.8357, 0.5031, 0.5562], ["N", 0.0038, 0.8376, 0.5571], ["N", 0.0014, 0.3382, 0.5577], ["Ga", 0.1674, 0.6675, 0.5167], ["Ga", 0.334, 0.0001, 0.5166], ["Ga", 0.1664, 0.167, 0.5173], ["Ga", 0.3338, 0.5006, 0.5167], ["Ga", 0.5, 0.8336, 0.5167], ["Ga", 0.5001, 0.334, 0.5169], ["Ga", 0.6658, 0.6668, 0.5167], ["Ga", 0.8334, 0.0004, 0.5168], ["Ga", 0.6672, 0.1669, 0.5172], ["Ga", 0.8339, 0.5001, 0.5167], ["Ga", 0.0011, 0.8344, 0.517], ["Ga", 0.0001, 0.3339, 0.5175], ["N", 0.0, 0.5, 0.5038], ["N", 0.1667, 0.8333, 0.5038], ["N", 0.0, 0.0, 0.5038], ["N", 0.1667, 0.3333, 0.5038], ["N", 0.3333, 0.6667, 0.5038], ["N", 0.3333, 0.1667, 0.5038], ["N", 0.5, 0.5, 0.5038], ["N", 0.6667, 0.8333, 0.5038], ["N", 0.5, 0.0, 0.5038], ["N", 0.6667, 0.3333, 0.5038], ["N", 0.8333, 0.6667, 0.5038], ["N", 0.8333, 0.1667, 0.5038], ["Ga", 0.0, 0.5, 0.4641], ["Ga", 0.1667, 0.8333, 0.4641], ["Ga", 0.0, 0.0, 0.4641], ["Ga", 0.1667, 0.3333, 0.4641], ["Ga", 0.3333, 0.6667, 0.4641], ["Ga", 0.3333, 0.1667, 0.4641], ["Ga", 0.5, 0.5, 0.4641], ["Ga", 0.6667, 0.8333, 0.4641], ["Ga", 0.5, 0.0, 0.4641], ["Ga", 0.6667, 0.3333, 0.4641], ["Ga", 0.8333, 0.6667, 0.4641], ["Ga", 0.8333, 0.1667, 0.4641], ["N", 0.1667, 0.6667, 0.4511], ["N", 0.3333, 1.0, 0.4511], ["N", 0.1667, 0.1667, 0.4511], ["N", 0.3333, 0.5, 0.4511], ["N", 0.5, 0.8333, 0.4511], ["N", 0.5, 0.3333, 0.4511], ["N", 0.6667, 0.6667, 0.4511], ["N", 0.8333, 1.0, 0.4511], ["N", 0.6667, 0.1667, 0.4511], ["N", 0.8333, 0.5, 0.4511], ["N", 0.0, 0.8333, 0.4511], ["N", 1.0, 0.3333, 0.4511], ["Ga", 0.1667, 0.6667, 0.4114], ["Ga", 0.3333, 1.0, 0.4114], ["Ga", 0.1667, 0.1667, 0.4114], ["Ga", 0.3333, 0.5, 0.4114], ["Ga", 0.5, 0.8333, 0.4114], ["Ga", 0.5, 0.3333, 0.4114], ["Ga", 0.6667, 0.6667, 0.4114], ["Ga", 0.8333, 1.0, 0.4114], ["Ga", 0.6667, 0.1667, 0.4114], ["Ga", 0.8333, 0.5, 0.4114], ["Ga", 0.0, 0.8333, 0.4114], ["Ga", 1.0, 0.3333, 0.4114], ["N", 0.0, 0.5, 0.3984], ["N", 0.1667, 0.8333, 0.3984], ["N", 0.0, 0.0, 0.3984], ["N", 0.1667, 0.3333, 0.3984], ["N", 0.3333, 0.6667, 0.3984], ["N", 0.3333, 0.1667, 0.3984], ["N", 0.5, 0.5, 0.3984], ["N", 0.6667, 0.8333, 0.3984], ["N", 0.5, 0.0, 0.3984], ["N", 0.6667, 0.3333, 0.3984], ["N", 0.8333, 0.6667, 0.3984], ["N", 0.8333, 0.1667, 0.3984], ["Ga", 0.0, 0.5, 0.3586], ["Ga", 0.1667, 0.8333, 0.3586], ["Ga", 0.0, 0.0, 0.3586], ["Ga", 0.1667, 0.3333, 0.3586], ["Ga", 0.3333, 0.6667, 0.3586], ["Ga", 0.3333, 0.1667, 0.3586], ["Ga", 0.5, 0.5, 0.3586], ["Ga", 0.6667, 0.8333, 0.3586], ["Ga", 0.5, 0.0, 0.3586], ["Ga", 0.6667, 0.3333, 0.3586], ["Ga", 0.8333, 0.6667, 0.3586], ["Ga", 0.8333, 0.1667, 0.3586], ["N", 0.1667, 0.6667, 0.3456], ["N", 0.3333, 1.0, 0.3456], ["N", 0.1667, 0.1667, 0.3456], ["N", 0.3333, 0.5, 0.3456], ["N", 0.5, 0.8333, 0.3456], ["N", 0.5, 0.3333, 0.3456], ["N", 0.6667, 0.6667, 0.3456], ["N", 0.8333, 1.0, 0.3456], ["N", 0.6667, 0.1667, 0.3456], ["N", 0.8333, 0.5, 0.3456], ["N", 0.0, 0.8333, 0.3456], ["N", 1.0, 0.3333, 0.3456], ["H", 0.3333, 1.0, 0.3249], ["H", 0.1667, 0.1667, 0.3249], ["H", 0.3333, 0.5, 0.3249], ["H", 0.5, 0.8333, 0.3249], ["H", 0.6667, 0.6667, 0.3249], ["H", 0.6667, 0.1667, 0.3249], ["H", 0.8333, 0.5, 0.3249], ["H", 0.0, 0.8333, 0.3249], ["H", 1.0, 0.3333, 0.3249], ["Ga", 0.9997, 0.5025, 0.0015], ["Ga", 0.1647, 0.8354, 0.0005], ["Ga", 0.9992, 0.0034, 0.0009], ["Ga", 0.1652, 0.3365, 0.0009], ["Ga", 0.3339, 0.6738, 0.9986], ["Ga", 0.3305, 0.1712, 0.0015], ["Ga", 0.4956, 0.5027, 0.0007], ["Ga", 0.6681, 0.8356, 0.9999], ["Ga", 0.4974, 0.0041, 0.9995], ["Ga", 0.6637, 0.3347, 0.0001], ["Ga", 0.8311, 0.669, 0.0002], ["Ga", 0.8341, 0.1691, 0.9998], ["N", 0.1674, 0.6702, 0.0134], ["N", 0.3303, 0.0027, 0.0132], ["N", 0.1645, 0.1695, 0.0141], ["N", 0.3299, 0.5065, 0.0132], ["N", 0.5018, 0.8387, 0.0122], ["N", 0.4989, 0.3375, 0.0137], ["N", 0.6646, 0.6665, 0.0131], ["N", 0.8323, 0.0025, 0.0136], ["N", 0.6662, 0.168, 0.0123], ["N", 0.8301, 0.5014, 0.0129], ["N", 0.9982, 0.8355, 0.0131], ["N", 0.9985, 0.3362, 0.0134], ["Ga", 0.1676, 0.6672, 0.0527], ["Ga", 0.333, 0.0002, 0.0527], ["Ga", 0.1664, 0.1669, 0.0531], ["Ga", 0.3328, 0.5013, 0.0526], ["Ga", 0.5003, 0.8339, 0.0521], ["Ga", 0.5002, 0.3342, 0.0529], ["Ga", 0.6665, 0.6666, 0.0526], ["Ga", 0.8331, 0.0003, 0.0527], ["Ga", 0.6668, 0.1665, 0.0523], ["Ga", 0.8326, 0.5001, 0.0526], ["Ga", 1.0, 0.8337, 0.0527], ["Ga", 0.9998, 0.3334, 0.0528], ["N", 0.0, 0.5, 0.0657], ["N", 0.1667, 0.8333, 0.0657], ["N", 0.0, 0.0, 0.0657], ["N", 0.1667, 0.3333, 0.0657], ["N", 0.3333, 0.6667, 0.0657], ["N", 0.3333, 0.1667, 0.0657], ["N", 0.5, 0.5, 0.0657], ["N", 0.6667, 0.8333, 0.0657], ["N", 0.5, 0.0, 0.0657], ["N", 0.6667, 0.3333, 0.0657], ["N", 0.8333, 0.6667, 0.0657], ["N", 0.8333, 0.1667, 0.0657], ["Ga", 0.0, 0.5, 0.1054], ["Ga", 0.1667, 0.8333, 0.1054], ["Ga", 0.0, 0.0, 0.1054], ["Ga", 0.1667, 0.3333, 0.1054], ["Ga", 0.3333, 0.6667, 0.1054], ["Ga", 0.3333, 0.1667, 0.1054], ["Ga", 0.5, 0.5, 0.1054], ["Ga", 0.6667, 0.8333, 0.1054], ["Ga", 0.5, 0.0, 0.1054], ["Ga", 0.6667, 0.3333, 0.1054], ["Ga", 0.8333, 0.6667, 0.1054], ["Ga", 0.8333, 0.1667, 0.1054], ["N", 0.1667, 0.6667, 0.1184], ["N", 0.3333, 1.0, 0.1184], ["N", 0.1667, 0.1667, 0.1184], ["N", 0.3333, 0.5, 0.1184], ["N", 0.5, 0.8333, 0.1184], ["N", 0.5, 0.3333, 0.1184], ["N", 0.6667, 0.6667, 0.1184], ["N", 0.8333, 1.0, 0.1184], ["N", 0.6667, 0.1667, 0.1184], ["N", 0.8333, 0.5, 0.1184], ["N", 0.0, 0.8333, 0.1184], ["N", 1.0, 0.3333, 0.1184], ["Ga", 0.1667, 0.6667, 0.1582], ["Ga", 0.3333, 1.0, 0.1582], ["Ga", 0.1667, 0.1667, 0.1582], ["Ga", 0.3333, 0.5, 0.1582], ["Ga", 0.5, 0.8333, 0.1582], ["Ga", 0.5, 0.3333, 0.1582], ["Ga", 0.6667, 0.6667, 0.1582], ["Ga", 0.8333, 1.0, 0.1582], ["Ga", 0.6667, 0.1667, 0.1582], ["Ga", 0.8333, 0.5, 0.1582], ["Ga", 0.0, 0.8333, 0.1582], ["Ga", 1.0, 0.3333, 0.1582], ["N", 0.0, 0.5, 0.1711], ["N", 0.1667, 0.8333, 0.1711], ["N", 0.0, 0.0, 0.1711], ["N", 0.1667, 0.3333, 0.1711], ["N", 0.3333, 0.6667, 0.1711], ["N", 0.3333, 0.1667, 0.1711], ["N", 0.5, 0.5, 0.1711], ["N", 0.6667, 0.8333, 0.1711], ["N", 0.5, 0.0, 0.1711], ["N", 0.6667, 0.3333, 0.1711], ["N", 0.8333, 0.6667, 0.1711], ["N", 0.8333, 0.1667, 0.1711], ["Ga", 0.0, 0.5, 0.2109], ["Ga", 0.1667, 0.8333, 0.2109], ["Ga", 0.0, 0.0, 0.2109], ["Ga", 0.1667, 0.3333, 0.2109], ["Ga", 0.3333, 0.6667, 0.2109], ["Ga", 0.3333, 0.1667, 0.2109], ["Ga", 0.5, 0.5, 0.2109], ["Ga", 0.6667, 0.8333, 0.2109], ["Ga", 0.5, 0.0, 0.2109], ["Ga", 0.6667, 0.3333, 0.2109], ["Ga", 0.8333, 0.6667, 0.2109], ["Ga", 0.8333, 0.1667, 0.2109], ["N", 0.1667, 0.6667, 0.2239], ["N", 0.3333, 1.0, 0.2239], ["N", 0.1667, 0.1667, 0.2239], ["N", 0.3333, 0.5, 0.2239], ["N", 0.5, 0.8333, 0.2239], ["N", 0.5, 0.3333, 0.2239], ["N", 0.6667, 0.6667, 0.2239], ["N", 0.8333, 1.0, 0.2239], ["N", 0.6667, 0.1667, 0.2239], ["N", 0.8333, 0.5, 0.2239], ["N", 0.0, 0.8333, 0.2239], ["N", 1.0, 0.3333, 0.2239], ["H", 0.3333, 1.0, 0.2446], ["H", 0.1667, 0.1667, 0.2446], ["H", 0.3333, 0.5, 0.2446], ["H", 0.5, 0.8333, 0.2446], ["H", 0.6667, 0.6667, 0.2446], ["H", 0.6667, 0.1667, 0.2446], ["H", 0.8333, 0.5, 0.2446], ["H", 0.0, 0.8333, 0.2446], ["H", 1.0, 0.3333, 0.2446], ["O", 0.2694, 0.8687, 0.871], ["O", 0.1554, 0.82, 0.9626], ["O", 0.6763, 0.3666, 0.6067], ["O", 0.2013, 0.8574, 0.6071], ["Ta", 0.9947, 0.6617, 0.9423], ["O", 0.2527, 0.3742, 0.6627], ["O", 0.2438, 0.1806, 0.6976], ["O", 0.0364, 0.84, 0.7005], ["Nb", 0.8115, 0.328, 0.903], ["Nb", 0.1483, 0.6904, 0.6312], ["Ta", 0.0821, 0.8069, 0.8846], ["O", 0.4561, 0.0679, 0.7646], ["O", 0.7723, 0.6926, 0.7057], ["Nb", 0.0489, 0.0745, 0.787], ["Nb", 0.8592, 0.2819, 0.7791], ["O", 0.2438, 0.3928, 0.7168], ["O", 0.1795, 0.5551, 0.649], ["O", 0.8147, 0.0627, 0.8426], ["O", 0.499, 0.4983, 0.6094], ["O", 0.3187, 0.0195, 0.7135], ["O", 0.6818, 0.5976, 0.7742], ["O", 0.8555, 0.9894, 0.9188], ["O", 0.8613, 0.8649, 0.6559], ["O", 0.6578, 0.6822, 0.9146], ["Nb", 0.8333, 0.5592, 0.7781], ["O", 0.9213, 0.919, 0.7991], ["O", 0.9833, 0.6525, 0.864], ["O", 0.3417, 0.0339, 0.9199], ["O", 0.9606, 0.79, 0.9154], ["O", 0.1285, 0.0303, 0.7567], ["O", 0.9981, 0.5295, 0.9647], ["O", 0.5718, 0.0711, 0.858], ["Nb", 0.8608, 0.0297, 0.6309], ["O", 0.3404, 0.6735, 0.6065], ["O", 0.8885, 0.5829, 0.8135], ["O", 0.1579, 0.7351, 0.9163], ["O", 0.0015, 0.0189, 0.9635], ["O", 0.1618, 0.3221, 0.9636], ["O", 0.7918, 0.9064, 0.7458], ["Nb", 0.1473, 0.0036, 0.7185], ["O", 0.7521, 0.1811, 0.7463], ["O", 0.7, 0.9985, 0.7016], ["Nb", 0.9792, 0.1409, 0.9403], ["Nb", 0.4234, 0.4227, 0.718], ["O", 0.4886, 0.3733, 0.6867], ["O", 0.8632, 0.1766, 0.9629], ["O", 0.6204, 0.2012, 0.9109], ["O", 0.6986, 0.1475, 0.8003], ["O", 0.8539, 0.6869, 0.9619], ["O", 0.0872, 0.9609, 0.8681], ["O", 0.5397, 0.6026, 0.731], ["O", 0.4755, 0.6659, 0.6485], ["O", 0.4539, 0.5006, 0.9644], ["O", 0.3403, 0.2006, 0.9644], ["Nb", 0.7889, 0.8032, 0.9344], ["O", 0.462, 0.0145, 0.9624], ["O", 0.3459, 0.1482, 0.6055], ["O", 0.9626, 0.2682, 0.7057], ["Nb", 0.1993, 0.1563, 0.8557], ["O", 0.1657, 0.6352, 0.8209], ["Nb", 0.0137, 0.532, 0.8372], ["Ta", 0.1496, 0.3578, 0.8864], ["O", 0.9538, 0.2861, 0.9109], ["O", 0.972, 0.1927, 0.7751], ["O", 0.9095, 0.7056, 0.7517], ["O", 0.6986, 0.357, 0.7727], ["O", 0.7386, 0.5588, 0.6583], ["O", 0.8052, 0.6604, 0.6049], ["O", 0.6934, 0.8232, 0.964], ["Nb", 0.4794, 0.2066, 0.9405], ["O", 0.2955, 0.3525, 0.8667], ["O", 0.8734, 0.5046, 0.9168], ["O", 0.3498, 0.8425, 0.6457], ["O", 0.095, 0.4677, 0.8671], ["O", 0.5192, 0.1746, 0.6519], ["O", 0.2853, 0.4883, 0.9139], ["Nb", 0.5198, 0.8385, 0.632], ["O", 0.5004, 0.9898, 0.6071], ["O", 0.0033, 0.0699, 0.7108], ["O", 0.4538, 0.8916, 0.9088], ["O", 0.3594, 0.1417, 0.8682], ["Nb", 0.7411, 0.7193, 0.7422], ["O", 0.9538, 0.4691, 0.7695], ["Ta", 0.3395, 0.8545, 0.9389], ["O", 0.9207, 0.3443, 0.8188], ["Nb", 0.5665, 0.2138, 0.747], ["O", 0.2019, 0.3762, 0.6064], ["O", 0.6328, 0.3124, 0.9632], ["O", 0.6755, 0.97, 0.6498], ["Nb", 0.366, 0.0308, 0.6294], ["O", 0.4536, 0.3111, 0.7426], ["Nb", 0.6693, 0.512, 0.6229], ["Ta", 0.8857, 0.7378, 0.6734], ["O", 0.6632, 0.8513, 0.606], ["O", 0.9697, 0.9933, 0.607], ["Nb", 0.4266, 0.172, 0.6842], ["O", 0.9922, 0.155, 0.6571], ["O", 0.5728, 0.1961, 0.7078], ["O", 0.4511, 0.3347, 0.9208], ["O", 0.2675, 0.0289, 0.6603], ["Nb", 0.7466, 0.1683, 0.8374], ["Nb", 0.831, 0.0843, 0.7239], ["Nb", 0.3251, 0.3857, 0.9389], ["O", 0.0283, 0.5666, 0.6055], ["Nb", 0.4293, 0.0252, 0.8831], ["O", 0.3455, 0.7238, 0.9619], ["Nb", 0.3031, 0.501, 0.634], ["Ta", 0.103, 0.2481, 0.6887], ["O", 0.1792, 0.152, 0.8173], ["O", 0.0255, 0.7081, 0.6546], ["O", 0.1515, 0.2241, 0.9179], ["O", 0.845, 0.1529, 0.6076], ["O", 0.0493, 0.1772, 0.8688], ["O", 0.8063, 0.3314, 0.8659]]}, "structure_after_r2scan": {"lattice_angstrom": [[9.567, 5.524, 0.0], [-9.567, 5.524, 0.0], [0.0, 0.0, 49.266]], "sites_fractional": [["Ga", 0.0026, 0.5038, 0.569], ["Ga", 0.1705, 0.8343, 0.5691], ["Ga", 0.9964, 0.9969, 0.5703], ["Ga", 0.1686, 0.3348, 0.5702], ["Ga", 0.3329, 0.6655, 0.5694], ["Ga", 0.3337, 0.1643, 0.5688], ["Ga", 0.4967, 0.4982, 0.5697], ["Ga", 0.6658, 0.8322, 0.5687], ["Ga", 0.501, 0.9966, 0.5694], ["Ga", 0.6672, 0.3322, 0.5686], ["Ga", 0.8332, 0.6662, 0.5676], ["Ga", 0.8345, 0.1637, 0.5708], ["N", 0.169, 0.6683, 0.5557], ["N", 0.3361, 0.9995, 0.5557], ["N", 0.1652, 0.1651, 0.5576], ["N", 0.334, 0.4997, 0.5562], ["N", 0.4992, 0.8312, 0.5559], ["N", 0.4996, 0.333, 0.5565], ["N", 0.6642, 0.6643, 0.5562], ["N", 0.8327, 0.9988, 0.5559], ["N", 0.6686, 0.1657, 0.5574], ["N", 0.8341, 0.499, 0.5559], ["N", 0.002, 0.8331, 0.557], ["N", 0.0, 0.3335, 0.5578], ["Ga", 0.1675, 0.6672, 0.5166], ["Ga", 0.3339, 0.9997, 0.5166], ["Ga", 0.1662, 0.1665, 0.5174], ["Ga", 0.3337, 0.5003, 0.5169], ["Ga", 0.4996, 0.833, 0.5168], ["Ga", 0.4998, 0.3336, 0.5169], ["Ga", 0.6656, 0.6664, 0.5167], ["Ga", 0.8333, 0.0, 0.5169], ["Ga", 0.6671, 0.1662, 0.5173], ["Ga", 0.8337, 0.4998, 0.5166], ["Ga", 0.0008, 0.8339, 0.517], ["Ga", 0.9999, 0.3331, 0.5175], ["N", 0.0, 0.5, 0.5038], ["N", 0.1667, 0.8333, 0.5038], ["N", 0.0, 0.0, 0.5038], ["N", 0.1667, 0.3333, 0.5038], ["N", 0.3333, 0.6667, 0.5038], ["N", 0.3333, 0.1667, 0.5038], ["N", 0.5, 0.5, 0.5038], ["N", 0.6667, 0.8333, 0.5038], ["N", 0.5, 0.0, 0.5038], ["N", 0.6667, 0.3333, 0.5038], ["N", 0.8333, 0.6667, 0.5038], ["N", 0.8333, 0.1667, 0.5038], ["Ga", 0.0, 0.5, 0.4641], ["Ga", 0.1667, 0.8333, 0.4641], ["Ga", 0.0, 0.0, 0.4641], ["Ga", 0.1667, 0.3333, 0.4641], ["Ga", 0.3333, 0.6667, 0.4641], ["Ga", 0.3333, 0.1667, 0.4641], ["Ga", 0.5, 0.5, 0.4641], ["Ga", 0.6667, 0.8333, 0.4641], ["Ga", 0.5, 0.0, 0.4641], ["Ga", 0.6667, 0.3333, 0.4641], ["Ga", 0.8333, 0.6667, 0.4641], ["Ga", 0.8333, 0.1667, 0.4641], ["N", 0.1667, 0.6667, 0.4511], ["N", 0.3333, 1.0, 0.4511], ["N", 0.1667, 0.1667, 0.4511], ["N", 0.3333, 0.5, 0.4511], ["N", 0.5, 0.8333, 0.4511], ["N", 0.5, 0.3333, 0.4511], ["N", 0.6667, 0.6667, 0.4511], ["N", 0.8333, 1.0, 0.4511], ["N", 0.6667, 0.1667, 0.4511], ["N", 0.8333, 0.5, 0.4511], ["N", 0.0, 0.8333, 0.4511], ["N", 1.0, 0.3333, 0.4511], ["Ga", 0.1667, 0.6667, 0.4114], ["Ga", 0.3333, 1.0, 0.4114], ["Ga", 0.1667, 0.1667, 0.4114], ["Ga", 0.3333, 0.5, 0.4114], ["Ga", 0.5, 0.8333, 0.4114], ["Ga", 0.5, 0.3333, 0.4114], ["Ga", 0.6667, 0.6667, 0.4114], ["Ga", 0.8333, 1.0, 0.4114], ["Ga", 0.6667, 0.1667, 0.4114], ["Ga", 0.8333, 0.5, 0.4114], ["Ga", 0.0, 0.8333, 0.4114], ["Ga", 1.0, 0.3333, 0.4114], ["N", 0.0, 0.5, 0.3984], ["N", 0.1667, 0.8333, 0.3984], ["N", 0.0, 0.0, 0.3984], ["N", 0.1667, 0.3333, 0.3984], ["N", 0.3333, 0.6667, 0.3984], ["N", 0.3333, 0.1667, 0.3984], ["N", 0.5, 0.5, 0.3984], ["N", 0.6667, 0.8333, 0.3984], ["N", 0.5, 0.0, 0.3984], ["N", 0.6667, 0.3333, 0.3984], ["N", 0.8333, 0.6667, 0.3984], ["N", 0.8333, 0.1667, 0.3984], ["Ga", 0.0, 0.5, 0.3586], ["Ga", 0.1667, 0.8333, 0.3586], ["Ga", 0.0, 0.0, 0.3586], ["Ga", 0.1667, 0.3333, 0.3586], ["Ga", 0.3333, 0.6667, 0.3586], ["Ga", 0.3333, 0.1667, 0.3586], ["Ga", 0.5, 0.5, 0.3586], ["Ga", 0.6667, 0.8333, 0.3586], ["Ga", 0.5, 0.0, 0.3586], ["Ga", 0.6667, 0.3333, 0.3586], ["Ga", 0.8333, 0.6667, 0.3586], ["Ga", 0.8333, 0.1667, 0.3586], ["N", 0.1667, 0.6667, 0.3456], ["N", 0.3333, 1.0, 0.3456], ["N", 0.1667, 0.1667, 0.3456], ["N", 0.3333, 0.5, 0.3456], ["N", 0.5, 0.8333, 0.3456], ["N", 0.5, 0.3333, 0.3456], ["N", 0.6667, 0.6667, 0.3456], ["N", 0.8333, 1.0, 0.3456], ["N", 0.6667, 0.1667, 0.3456], ["N", 0.8333, 0.5, 0.3456], ["N", 0.0, 0.8333, 0.3456], ["N", 1.0, 0.3333, 0.3456], ["H", 0.3333, 1.0, 0.3249], ["H", 0.1667, 0.1667, 0.3249], ["H", 0.3333, 0.5, 0.3249], ["H", 0.5, 0.8333, 0.3249], ["H", 0.6667, 0.6667, 0.3249], ["H", 0.6667, 0.1667, 0.3249], ["H", 0.8333, 0.5, 0.3249], ["H", 0.0, 0.8333, 0.3249], ["H", 1.0, 0.3333, 0.3249], ["Ga", 0.0005, 0.5002, 0.0018], ["Ga", 0.1652, 0.8328, 0.0002], ["Ga", 0.0001, 0.0008, 0.001], ["Ga", 0.166, 0.3337, 0.0005], ["Ga", 0.3344, 0.6708, 0.9991], ["Ga", 0.3314, 0.1689, 0.0009], ["Ga", 0.4966, 0.5003, 0.0006], ["Ga", 0.6695, 0.8333, 0.9995], ["Ga", 0.4984, 0.0014, 0.9996], ["Ga", 0.6644, 0.3322, 0.0003], ["Ga", 0.8318, 0.6665, 0.0002], ["Ga", 0.8355, 0.1667, 0.9994], ["N", 0.1682, 0.6685, 0.0135], ["N", 0.3312, 0.0006, 0.0129], ["N", 0.166, 0.1675, 0.0138], ["N", 0.3308, 0.5036, 0.013], ["N", 0.5031, 0.8364, 0.0121], ["N", 0.4994, 0.3349, 0.0135], ["N", 0.6655, 0.6643, 0.013], ["N", 0.8333, 0.0003, 0.0134], ["N", 0.6675, 0.1657, 0.0123], ["N", 0.8308, 0.4993, 0.0129], ["N", 0.9989, 0.8327, 0.013], ["N", 0.9998, 0.3337, 0.0133], ["Ga", 0.1676, 0.6672, 0.0528], ["Ga", 0.333, 0.0, 0.0526], ["Ga", 0.1667, 0.1669, 0.053], ["Ga", 0.3327, 0.5008, 0.0525], ["Ga", 0.5006, 0.8338, 0.0521], ["Ga", 0.5, 0.3338, 0.0528], ["Ga", 0.6666, 0.6664, 0.0526], ["Ga", 0.8331, 0.0001, 0.0526], ["Ga", 0.667, 0.1662, 0.0523], ["Ga", 0.8326, 0.5, 0.0527], ["Ga", 0.0, 0.8333, 0.0527], ["Ga", 1.0, 0.333, 0.0527], ["N", 0.0, 0.5, 0.0657], ["N", 0.1667, 0.8333, 0.0657], ["N", 0.0, 0.0, 0.0657], ["N", 0.1667, 0.3333, 0.0657], ["N", 0.3333, 0.6667, 0.0657], ["N", 0.3333, 0.1667, 0.0657], ["N", 0.5, 0.5, 0.0657], ["N", 0.6667, 0.8333, 0.0657], ["N", 0.5, 0.0, 0.0657], ["N", 0.6667, 0.3333, 0.0657], ["N", 0.8333, 0.6667, 0.0657], ["N", 0.8333, 0.1667, 0.0657], ["Ga", 0.0, 0.5, 0.1054], ["Ga", 0.1667, 0.8333, 0.1054], ["Ga", 0.0, 0.0, 0.1054], ["Ga", 0.1667, 0.3333, 0.1054], ["Ga", 0.3333, 0.6667, 0.1054], ["Ga", 0.3333, 0.1667, 0.1054], ["Ga", 0.5, 0.5, 0.1054], ["Ga", 0.6667, 0.8333, 0.1054], ["Ga", 0.5, 0.0, 0.1054], ["Ga", 0.6667, 0.3333, 0.1054], ["Ga", 0.8333, 0.6667, 0.1054], ["Ga", 0.8333, 0.1667, 0.1054], ["N", 0.1667, 0.6667, 0.1184], ["N", 0.3333, 1.0, 0.1184], ["N", 0.1667, 0.1667, 0.1184], ["N", 0.3333, 0.5, 0.1184], ["N", 0.5, 0.8333, 0.1184], ["N", 0.5, 0.3333, 0.1184], ["N", 0.6667, 0.6667, 0.1184], ["N", 0.8333, 1.0, 0.1184], ["N", 0.6667, 0.1667, 0.1184], ["N", 0.8333, 0.5, 0.1184], ["N", 0.0, 0.8333, 0.1184], ["N", 1.0, 0.3333, 0.1184], ["Ga", 0.1667, 0.6667, 0.1582], ["Ga", 0.3333, 1.0, 0.1582], ["Ga", 0.1667, 0.1667, 0.1582], ["Ga", 0.3333, 0.5, 0.1582], ["Ga", 0.5, 0.8333, 0.1582], ["Ga", 0.5, 0.3333, 0.1582], ["Ga", 0.6667, 0.6667, 0.1582], ["Ga", 0.8333, 1.0, 0.1582], ["Ga", 0.6667, 0.1667, 0.1582], ["Ga", 0.8333, 0.5, 0.1582], ["Ga", 0.0, 0.8333, 0.1582], ["Ga", 1.0, 0.3333, 0.1582], ["N", 0.0, 0.5, 0.1711], ["N", 0.1667, 0.8333, 0.1711], ["N", 0.0, 0.0, 0.1711], ["N", 0.1667, 0.3333, 0.1711], ["N", 0.3333, 0.6667, 0.1711], ["N", 0.3333, 0.1667, 0.1711], ["N", 0.5, 0.5, 0.1711], ["N", 0.6667, 0.8333, 0.1711], ["N", 0.5, 0.0, 0.1711], ["N", 0.6667, 0.3333, 0.1711], ["N", 0.8333, 0.6667, 0.1711], ["N", 0.8333, 0.1667, 0.1711], ["Ga", 0.0, 0.5, 0.2109], ["Ga", 0.1667, 0.8333, 0.2109], ["Ga", 0.0, 0.0, 0.2109], ["Ga", 0.1667, 0.3333, 0.2109], ["Ga", 0.3333, 0.6667, 0.2109], ["Ga", 0.3333, 0.1667, 0.2109], ["Ga", 0.5, 0.5, 0.2109], ["Ga", 0.6667, 0.8333, 0.2109], ["Ga", 0.5, 0.0, 0.2109], ["Ga", 0.6667, 0.3333, 0.2109], ["Ga", 0.8333, 0.6667, 0.2109], ["Ga", 0.8333, 0.1667, 0.2109], ["N", 0.1667, 0.6667, 0.2239], ["N", 0.3333, 1.0, 0.2239], ["N", 0.1667, 0.1667, 0.2239], ["N", 0.3333, 0.5, 0.2239], ["N", 0.5, 0.8333, 0.2239], ["N", 0.5, 0.3333, 0.2239], ["N", 0.6667, 0.6667, 0.2239], ["N", 0.8333, 1.0, 0.2239], ["N", 0.6667, 0.1667, 0.2239], ["N", 0.8333, 0.5, 0.2239], ["N", 0.0, 0.8333, 0.2239], ["N", 1.0, 0.3333, 0.2239], ["H", 0.3333, 1.0, 0.2446], ["H", 0.1667, 0.1667, 0.2446], ["H", 0.3333, 0.5, 0.2446], ["H", 0.5, 0.8333, 0.2446], ["H", 0.6667, 0.6667, 0.2446], ["H", 0.6667, 0.1667, 0.2446], ["H", 0.8333, 0.5, 0.2446], ["H", 0.0, 0.8333, 0.2446], ["H", 1.0, 0.3333, 0.2446], ["O", 0.2663, 0.8446, 0.8702], ["O", 0.1559, 0.8124, 0.9623], ["O", 0.6694, 0.353, 0.6062], ["O", 0.1972, 0.8454, 0.6068], ["Ta", 0.9945, 0.651, 0.9424], ["O", 0.2439, 0.3538, 0.6633], ["O", 0.2378, 0.1559, 0.6985], ["O", 0.0266, 0.8118, 0.7002], ["Nb", 0.8178, 0.3143, 0.9034], ["Nb", 0.1451, 0.6765, 0.6309], ["Ta", 0.0775, 0.7808, 0.8837], ["O", 0.4414, 0.0235, 0.7638], ["O", 0.7619, 0.6645, 0.7055], ["Nb", 0.0326, 0.0328, 0.7868], ["Nb", 0.8452, 0.2419, 0.7792], ["O", 0.23, 0.3631, 0.7177], ["O", 0.1717, 0.5394, 0.6495], ["O", 0.8138, 0.0359, 0.844], ["O", 0.4947, 0.4874, 0.6088], ["O", 0.3079, 0.9886, 0.7118], ["O", 0.6681, 0.5521, 0.7732], ["O", 0.8611, 0.9812, 0.9188], ["O", 0.8504, 0.8427, 0.6555], ["O", 0.6601, 0.6747, 0.9144], ["Nb", 0.821, 0.5183, 0.7777], ["O", 0.9081, 0.8753, 0.7989], ["O", 0.9848, 0.6258, 0.8629], ["O", 0.3453, 0.0217, 0.9192], ["O", 0.957, 0.7714, 0.9142], ["O", 0.1177, 0.9934, 0.7569], ["O", 0.9988, 0.5205, 0.9649], ["O", 0.572, 0.0509, 0.8594], ["Nb", 0.8544, 0.0149, 0.631], ["O", 0.3305, 0.6621, 0.6068], ["O", 0.8794, 0.5443, 0.8127], ["O", 0.1581, 0.7223, 0.9165], ["O", 0.0044, 0.0088, 0.9636], ["O", 0.1644, 0.3135, 0.9633], ["O", 0.7857, 0.8703, 0.7464], ["Nb", 0.1379, 0.9735, 0.7187], ["O", 0.7345, 0.1371, 0.7467], ["O", 0.6913, 0.9561, 0.702], ["Nb", 0.9839, 0.1324, 0.9405], ["Nb", 0.4077, 0.3845, 0.7194], ["O", 0.4811, 0.3466, 0.6878], ["O", 0.8666, 0.1693, 0.9626], ["O", 0.6282, 0.191, 0.9122], ["O", 0.6904, 0.1109, 0.8016], ["O", 0.8549, 0.6785, 0.9617], ["O", 0.0815, 0.9302, 0.8656], ["O", 0.5284, 0.5642, 0.7313], ["O", 0.4673, 0.6505, 0.6482], ["O", 0.4577, 0.4895, 0.964], ["O", 0.3413, 0.1901, 0.9634], ["Nb", 0.7907, 0.7944, 0.9343], ["O", 0.4638, 0.006, 0.9622], ["O", 0.344, 0.1395, 0.6054], ["O", 0.9478, 0.2311, 0.7064], ["Nb", 0.1928, 0.1283, 0.8546], ["O", 0.1575, 0.6024, 0.8182], ["Nb", 0.0112, 0.5016, 0.8363], ["Ta", 0.1565, 0.3371, 0.8858], ["O", 0.961, 0.2733, 0.9106], ["O", 0.9535, 0.148, 0.7741], ["O", 0.8963, 0.6634, 0.7508], ["O", 0.6855, 0.314, 0.7734], ["O", 0.7303, 0.5379, 0.6581], ["O", 0.7998, 0.6459, 0.6047], ["O", 0.6942, 0.8157, 0.9636], ["Nb", 0.486, 0.196, 0.9403], ["O", 0.2942, 0.3276, 0.8645], ["O", 0.8803, 0.4924, 0.9165], ["O", 0.3439, 0.8293, 0.6457], ["O", 0.0986, 0.4407, 0.8651], ["O", 0.514, 0.15, 0.6524], ["O", 0.2915, 0.4695, 0.9127], ["Nb", 0.5128, 0.8243, 0.6319], ["O", 0.4945, 0.9769, 0.6069], ["O", 0.9961, 0.0398, 0.7106], ["O", 0.4494, 0.8717, 0.9091], ["O", 0.3525, 0.1151, 0.8673], ["Nb", 0.7308, 0.6818, 0.7421], ["O", 0.9381, 0.4269, 0.7678], ["Ta", 0.3382, 0.8429, 0.9394], ["O", 0.9153, 0.3116, 0.818], ["Nb", 0.5518, 0.1736, 0.7474], ["O", 0.1963, 0.3644, 0.6068], ["O", 0.6344, 0.3048, 0.9634], ["O", 0.6688, 0.9562, 0.6497], ["Nb", 0.3589, 0.0171, 0.6287], ["O", 0.4379, 0.2702, 0.7434], ["Nb", 0.663, 0.498, 0.6226], ["Ta", 0.8764, 0.7161, 0.6729], ["O", 0.6542, 0.8364, 0.6058], ["O", 0.9613, 0.977, 0.6068], ["Nb", 0.421, 0.1472, 0.6845], ["O", 0.9868, 0.1334, 0.6572], ["O", 0.5649, 0.165, 0.7082], ["O", 0.4566, 0.3218, 0.9201], ["O", 0.2597, 0.0145, 0.6595], ["Nb", 0.7453, 0.1411, 0.8385], ["Nb", 0.8188, 0.0452, 0.7247], ["Nb", 0.3297, 0.3703, 0.939], ["O", 0.0259, 0.5536, 0.6051], ["Nb", 0.4234, 0.001, 0.883], ["O", 0.3441, 0.7125, 0.9622], ["Nb", 0.2943, 0.4835, 0.6353], ["Ta", 0.0946, 0.2213, 0.6899], ["O", 0.1629, 0.1184, 0.8165], ["O", 0.0182, 0.6929, 0.6532], ["O", 0.1575, 0.2084, 0.9182], ["O", 0.8412, 0.1399, 0.6079], ["O", 0.0494, 0.1501, 0.8703], ["O", 0.8102, 0.3101, 0.8661]]}, "definitions": "The barrier for holes is the channel's valence edge less the insulator's, and that for electrons is the insulator's conduction edge less the channel's. By our own rule, the glass's valence edge passes over one filled level for every 20 anions, which in oxides usually puts it 0.2 to 0.7 eV under the highest, and with nitrogen can put it further. Its conduction edge passes over up to as many empty levels that are spread over fewer than ten atoms.", "run_times": ["r²SCAN and HSE06 on the channel's crystal (4 atoms): 11 s on 16 vCPUs (Intel Xeon).", "melt, quench and vibrations of the glass with PET-MAD, 6 runs (105 atoms): 850 to 2,890 s each on 4 vCPUs (AMD EPYC, Intel Xeon).", "r²SCAN relaxation of the glass in the DFT code, 6 runs (105 atoms): 214 to 764 s each on 16 vCPUs (AMD EPYC, Intel Xeon).", "levels of the glass in the DFT code, once with HSE06 and twice with dielectric-dependent PBE0, 6 runs (105 atoms): 308 to 757 s each on 16 vCPUs (AMD EPYC, Intel Xeon).", "melt and quench of the insulator on the channel with PET-MAD, 10 runs (282 atoms): 651 to 2,253 s each on 16 vCPUs (AMD EPYC, Intel Xeon).", "r²SCAN relaxation of the stack in the DFT code, 10 runs (372 atoms): 413 to 1,036 s each on 16 vCPUs (AMD EPYC, Intel Xeon)."]}